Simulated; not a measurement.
{"formula": "SrBiO2Br", "space_group": "Cmcm", "property": "point defect", "of": {"defect": "O on Br's site"}, "method": {"name": "HSE06 supercell at one k-point, with the atoms held where r²SCAN left them after a search in PBEsol, and corrected for its size", "program": "VASP 6.6.1, with our DFT code for the band gap and the permittivities, and pydefect 0.10.1 for the correction", "known_error": "This sort of defect wasn't checked systematically, but donors' levels deeper than 0.1 eV were 0.3 eV from measured ones on average, and anion vacancies' 0.5 eV; it binds localised holes less deeply than our study in r²SCAN, by up to 2 eV in the widest gaps."}, "notes": ["Charges from +1 to −1 were calculated, in a supercell of 60 atoms whose images lie 11.3 Å apart. There, at one mean-value k-point, away from Γ, VASP relaxed eleven defect structures with PBEsol, and then, with r²SCAN, the best at each charge that the defect held. A relaxation stops, often at its first step in the second functional, once it is predicted to gain under 4 meV more in the first or 8 meV in the second, and that gain is counted. One that runs out of steps may have up to 50 meV left. The size correction (after Kumagai and Oba) uses a static permittivity of 9.1 to 16.6 by axis.", "In such a compound of Bi, HSE06's gap may be too wide as well as too narrow, and the levels' depths err with it.", "The remaining notes are on the crystal's structure and ground state.", "With spin–orbit coupling a gap in r²SCAN is usually too narrow, so it needn't be nearer the real one than the gap without."], "caution": "Some of these results are doubtful; see the notes after them.", "structure": {"cell": {"a": 5.8, "b": 12.925, "c": 5.674}, "sites": [["Sr", "4c", 0, 0.1029, 0.25], ["Bi", "4c", 0, 0.4217, 0.25], ["O", "8e", 0.268, 0, 0], ["Br", "4c", 0, 0.7555, 0.25]], "relaxed_in": "r²SCAN", "starting_structure": "a measured one from the Crystallography Open Database"}, "values": {"host_band_gap_eV": 4.25, "stable_charges": [1, 0, -1], "transition_levels": [{"charges": "+1/0", "above_valence_band_eV": 1.34, "below_conduction_band_eV": 2.91}, {"charges": "0/-1", "above_valence_band_eV": 1.67, "below_conduction_band_eV": 2.58}]}, "ground_state": {"method": "r²SCAN", "program": "our DFT code", "energy_above_hull_meV_per_atom": 0, "magnetic_order": "none"}, "notes_on_the_results": {"notes": ["VASP then ran HSE06 on four of the defect's structures and on the perfect cell, with the atoms held. Those are the states that were stable in r²SCAN or might become so, and the hybrid hasn't tested any other charge. The valence-band top is the perfect cell's highest level, moved by r²SCAN's step from its k-point to the true top, and the gap of 4.3 eV is HSE06's by our DFT code. These values leave out spin–orbit coupling, which narrows the ground state's gap by 0.23 eV.", "As the Fermi level rises through the gap, the defect's charge goes from +1 to 0, then −1. (+1/0) lies 1.34 eV above the valence-band top and 2.91 eV below the conduction-band bottom. (0/−1) lies 1.67 eV above the valence-band top and 2.58 eV below the conduction-band bottom.", "Counting from the valence-band top, the study from r²SCAN's energies, in the same gap, has (+1/0) unsettled at 1.07 eV; (0/−1) at 1.88 eV. That study's energy at a charge of 0 isn't plain r²SCAN's, whose self-interaction tends to spread a carrier. The trapped hole's energy is taken from its orbital, as calculated in the same structure without that carrier.", "At a charge of −1, it has 2 Bi at 2.20 to 3.74 Å, 2 Sr at 2.63 to 2.69 Å, 4 O at 3.01 to 3.93 Å and 2 Br at 3.29 to 3.84 Å, where Br had 4 Sr at 3.38 to 3.51 Å, 4 Bi at 3.61 to 3.65 Å, 8 O at 3.80 to 3.84 Å and 4 Br at 4.06 Å (of which 2 Sr are now 3.88 to 4.81 Å away, 2 Bi are now 4.42 Å away, 4 O are now 4.07 to 4.82 Å away and 2 Br are now 4.64 to 5.21 Å away), and lies 1.3 Å off the site. At a charge of 0, with one unpaired electron and 55% of the atoms' spin on one O, it has 1 Bi at 2.16 Å, 3 Sr at 2.62 to 3.49 Å, 4 O at 3.14 to 3.90 Å and 2 Br at 3.42 to 3.48 Å, where Br had 4 Sr at 3.38 to 3.51 Å, 4 Bi at 3.61 to 3.65 Å, 8 O at 3.80 to 3.84 Å and 4 Br at 4.06 Å (of which 1 Sr is now 4.96 Å away, 3 Bi are now 4.09 to 4.63 Å away, 4 O are now 4.23 to 4.77 Å away and 2 Br are now 5.05 to 5.11 Å away), and lies 1.4 Å off the site. At a charge of +1, it has 1 Bi at 1.99 Å, 1 Sr at 2.51 Å, 4 O at 3.11 to 4.02 Å and 2 Br at 3.27 Å, where Br had 4 Sr at 3.38 to 3.51 Å, 4 Bi at 3.61 to 3.65 Å, 8 O at 3.80 to 3.84 Å and 4 Br at 4.06 Å (of which 3 Sr are now 3.70 to 5.50 Å away, 3 Bi are now 4.42 to 5.11 Å away, 4 O are now 4.57 to 5.19 Å away and 2 Br are now 5.58 Å away), and lies 2.0 Å off the site.", "With self-interaction taken out, the study in r²SCAN traps a hole 1.88 eV from the valence-band top, at a charge of 0. Methods can differ by half an eV or more on such a carrier, even on one structure.", "At a charge of +1 it has moved so far that it is really an interstitial beside a vacancy. Only the nearest neighbours are listed, so longer bonds may be left out.", "The remaining notes are on the crystal's structure and ground state.", "Without spin–orbit coupling, a wide gap in r²SCAN of an oxide of Bi is typically within about 10% of the measured edge of absorption."]}, "run_times": {"this_property": ["Our DFT code, r²SCAN single point (10 atoms, 48 k-points): 7 s on 4 vCPUs (AMD EPYC).", "Our DFT code, HSE06 single point with band energies (10 atoms, 36 k-points, bands at 2 k-points): 43 s on 16 vCPUs (Intel Xeon).", "Our DFT code, r²SCAN single point with band energies (10 atoms, 90 k-points, bands at 4 k-points): 9 s on 4 vCPUs (Intel Xeon).", "Our DFT code, r²SCAN DFPT Γ-point phonons, permittivity and Born charges with their ground state (10 atoms, 48 k-points, further k-points of its own for the field's response): 22 s on 16 vCPUs (AMD EPYC).", "pydefect, finite-size charge corrections, 18 runs: 2 to 3 s each on 4 vCPUs, summing to 41 s.", "Its runs, timed or not, include those on the perfect crystal, and the semilocal search for the defect's structures."]}}